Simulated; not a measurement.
{"formula": "OsBr2Cl2", "space_group": "Cmmm", "property": "relaxed structure and formation energy", "method": {"name": "r²SCAN+rVV10", "program": "dft", "known_error": "On crystals of molecules or chains in our tests, it missed measured formation enthalpies by 0.07 eV per atom and volumes by 3% on average. Its competing phases and elements may have used any of our builds. Put on one zero, their energies agreed within 0.13 meV per atom in nine of ten, but about one magnetic run in fifty ended in another state."}, "notes": ["The values with spin–orbit coupling rest on a further run, with no atom moved and the spins started along c. All the others leave it out.", "The hull is built from a list of measured and predicted phases of these elements, in the same method. Most of those were relaxed by a learned potential and then loosely by DFT, which in a few left the potential's cell as it was.", "In our tests the cohesive energies of 22 transition metals missed by 0.4 eV per atom on average, and a compound carries its elements' errors in proportion.", "The formation energy is relative to hcp Os, solid Br₂ and Cl₂ molecules.", "Our list of phases has no other structure of this formula, so none was compared.", "Its gap is called direct or indirect in the zone of the magnetic cell, which is twice as large as the crystal's primitive cell and folds its bands.", "Without a U, the gap in r²SCAN+rVV10 of a compound with moments on an open d shell can be several times too narrow.", "The magnetic orders were compared without spin–orbit coupling, which is strong on Os, and can change which is lowest.", "r²SCAN+rVV10 can choose the wrong magnetic order, or give one to a crystal that really has none."], "caution": "Some of these results are doubtful; see the notes after them.", "structure": {"cell": {"a": 7.929, "b": 8.513, "c": 3.745}, "sites": [["Os", "2a", 0, 0, 0], ["Br", "4j", 0, 0.1978, 0.5], ["Cl", "4g", 0.2862, 0, 0]], "relaxed_in": "r²SCAN+rVV10", "before_relaxation": {"source": "a calculated one, made by putting other elements into a structure from the Materials Project or the Crystallography Open Database and relaxing it with the learned potential PET-OMat", "space_group": "Cmmm", "cell": {"a": 8.933, "b": 9.579, "c": 3.775}, "sites": [["Os", "2a", 0, 0, 0], ["Br", "4j", 0, 0.1782, 0.5], ["Cl", "4g", 0.2548, 0, 0]]}}, "values": {"formation_energy_eV_per_atom": -0.464, "energy_above_hull_meV_per_atom": 0, "cohesive_energy_eV_per_atom": 3.3, "band_gap_eV": 0.77, "gap_is_direct": false, "least_direct_gap_eV": 0.88, "density_g_per_cm3": 5.53, "volume_Å3_per_atom": 25.28, "magnetic_order": "antiferromagnetic", "kind_of_order_is_decided_in_this_method": true, "net_moment_μB_per_formula_unit": 0.0, "formation_energy_with_spin_orbit_eV_per_atom": -0.469, "band_gap_with_spin_orbit_eV": 0.73, "dimensions_of_bonding": 1, "is_polar": false, "nearest_neighbours_Å": {"Os–Cl": 2.27, "Os–Br": 2.52}, "neighbours": {"Os": "2 Cl at 2.27 Å (180° apart) and 4 Br at 2.52 Å [OsCl₂Br₄ octahedron, angles 84 to 96°]", "Br": "2 Os at 2.52 Å (96° apart)", "Cl": "1 Os at 2.27 Å"}, "shortest_distances_of_other_pairs_Å": {"Os–Os": 3.74}, "lowest_mixture_of_other_formulas": [{"formula": "OsBr4", "space_group": "Cmmm", "share_of_atoms": 0.5, "formation_energy_eV_per_atom": -0.218, "structure_is_by_analogy": true}, {"formula": "OsCl4", "space_group": "Cmmm", "share_of_atoms": 0.5, "formation_energy_eV_per_atom": -0.676, "structure_is_from": "the Materials Project"}], "energy_above_that_mixture_meV_per_atom": -17}, "notes_on_the_results": {"notes": ["DFT reaches this structure both by itself and after a learned potential has taken the relaxation's first steps. No distortion of lower symmetry was looked for, except any that an order of spins or orbitals brings, so the crystal may be unstable against one.", "Through its 4 Br and 2 Cl, Os shares edges with 2 Os.", "The strongest bonds, judged by their lengths, form chains, and the shortest contact between those is Cl–Cl at 3.39 Å.", "The relaxed crystal is itself among the listed phases, one from our own calculations.", "By the formula's charges, its Os has four 5d electrons, and in an octahedron spin–orbit coupling usually leaves such an ion with no moment (J = 0). So the real crystal may well have no moments on Os, and no order of them. In our tests K₂OsBr₆ and Ba₂YIrO₆ kept their moments even with the coupling, though both are really non-magnetic (Warzanowski et al., doi:10.1103/PhysRevB.108.125120, 2023; and Hammerath et al., arXiv:1707.06027, 2017)."]}, "run_times": {"relaxation_and_ground_state": ["r²SCAN+rVV10 single point, 16 runs: from 7 s (5 atoms, 144 k-points, light settings) to 19 s (5 atoms, 384 k-points, spin-polarised) on 4 vCPUs (Intel Xeon), summing to 3.0 min.", "r²SCAN+rVV10 single point, 7 runs (spin-polarised, light settings): from 6 s (10 atoms, 80 k-points) to 16 s (20 atoms, 36 k-points) on 16 vCPUs (Intel Xeon), summing to 66 s.", "r²SCAN+rVV10 relaxation, 4 runs (spin-polarised): from 7 s (5 atoms, 320 k-points, 2 steps) to 25 s (5 atoms, 144 k-points, 7 steps) on 16 vCPUs, summing to 56 s.", "r²SCAN+rVV10 relaxation, 2 runs (5 atoms, spin-polarised): 11 s (72 k-points, 2 steps) and 16 s (40 k-points, 6 steps) on 4 vCPUs (Intel Xeon).", "r²SCAN+rVV10 single point with band energies, 3 runs (10 atoms, 160 k-points, spin-polarised): from 6 s (bands at 27 k-points) to 16 s (bands at 31 k-points) on 16 vCPUs, summing to 35 s.", "r²SCAN+rVV10 single point with band energies (10 atoms, 60 k-points, bands at 15 k-points, spin-polarised): 21 s on 4 vCPUs (Intel Xeon).", "r²SCAN+rVV10+SOC single point with band energies (10 atoms, 60 k-points, bands at 15 k-points): 20 s on 16 vCPUs (Intel Xeon).", "Together these used 63 vCPU-minutes."]}}